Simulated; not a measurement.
{"formula": "YIr3B2", "space_group": "P6/mmm", "property": "surface energy and work function", "of": {"face": "(0 0 0 1)", "termination": "half a plane of YB2, with 3 Ir at 1.56 Å beneath it as cut"}, "method": {"name": "r²SCAN on a slab", "program": "dft", "known_error": "In our r²SCAN tests, work functions were 0.2 eV too low on average and up to 0.7 (37 faces of 16 crystals), and five elements' mean surface energies within 21% of measurement; compounds' are untested."}, "notes": ["The surface stress is rough: in our test on one face of a metal, it went from 0.8 to 1.9 N/m with the mesh and the thickness.", "The cut leaves half of one plane on each side, and a face that ends in a whole plane can have very different values.", "The cut breaks 23.4 Ir–B (2.22 Å), 23.4 Y–Ir (3.14 Å), 7.8 Y–B (3.14 Å) and 3.9 Y–Y (3.12 Å) bonds per nm², for the two new faces together.", "The slab is bare and stoichiometric. A learned potential (PET-OMat) chose its cut and starting positions, from which r²SCAN relaxed it. A reconstruction may have been missed, and no other thickness was tried.", "The values leave out spin–orbit coupling."], "structure": {"cell": {"a": 5.444, "c": 3.125}, "sites": [["Y", "1a", 0, 0, 0], ["Ir", "3g", 0.5, 0, 0.5], ["B", "2c", "1/3", "2/3", 0]], "relaxed_in": "r²SCAN", "starting_structure": "a measured one from the Crystallography Open Database", "slab": {"atoms": 60, "thickness_A": 15.6, "surface_cell": {"a": 5.44, "b": 9.43, "gamma": 90.0}}}, "values": {"surface_energy_J_per_m2": 2.31, "work_function_eV": 3.19, "tensile_surface_stress_averaged_over_directions_N_per_m": -1.2, "outer_atoms_move_out_from_slab_middle_A": {"B": -0.31, "Y": -0.04}}, "ground_state": {"method": "r²SCAN", "program": "dft", "energy_above_hull_meV_per_atom": 13, "magnetic_order": "none"}, "notes_on_the_results": {"notes": ["Another cut of this face gives 2.38 J/m², as the mean of its two sides.", "The remaining notes are on the crystal's structure and ground state.", "The crystal's relaxation began in space group C2/m with 6 atoms in the primitive cell, and ended within 0.03 Å of the higher symmetry of space group P6/mmm."]}, "run_times": {"this_property": ["The learned potential PET-OMat, first guess at the structure, which DFT may not use (6 atoms): 11 s on 4 vCPUs (Intel Xeon).", "The learned potential PET-OMat, screening and relaxations of candidate slabs, 4 runs (at most 112 atoms): from 49 s (1 face) to 3.6 min (11 faces) on 16 vCPUs, summing to 6.6 min.", "r²SCAN relaxation in a fixed cell, 5 runs (cell with vacuum): from 29 s (18 atoms, 84 k-points, 5 steps) to 2.1 min (60 atoms, 24 k-points, 8 steps) on 16 vCPUs (AMD EPYC), summing to 6.7 min.", "r²SCAN single point, 8 runs: from 12 s (6 atoms, 2,520 k-points) to 1.8 min (60 atoms, 60 k-points, cell with vacuum) on 16 vCPUs (AMD EPYC), summing to 8.0 min.", "r²SCAN single point, 2 runs (6 atoms): 18 s (2,100 k-points) and 45 s (2,250 k-points) on 4 vCPUs (AMD EPYC).", "Together these used 5.7 vCPU-hours.", "These runs were for 5 cuts of its faces together."]}}